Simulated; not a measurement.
{"formula": "NaCu4O(PO4)2Cl", "space_group": "P2_1/c", "property": "effective masses", "method": {"name": "r²SCAN without spin–orbit coupling or phonons, as the bare bands' conductivity masses, averaged over each edge's carriers at 300 K", "program": "The DFT code and BoltzTraP2 26.3.1"}, "notes": ["A carrier's mass is the harmonic mean over directions.", "The distance to the next band is the least at one k-point, among the states within 0.1 eV of the edge.", "The moments are held in their order, which a real crystal may have lost at 300 K. Another order, even of nearly the same energy, can halve or double a heavy mass.", "Values are capped at 50 mₑ. A heavier mass is only rough, and the interpolation's noise can make it far too light.", "The calculated cell is nearly 2 copies of a smaller one. That folds the bands, so the next band can be the same one, brought from another wavevector.", "The remaining notes are on the crystal's structure and ground state.", "r²SCAN can choose the wrong magnetic order, or give one to a crystal that really has none."], "caution": "Some of these results are doubtful; see the notes after them.", "values": {"electron_mass_mₑ": "over 50", "electron_masses_by_direction_mₑ": {"along b": "over 50", "at 9° from the normal to the bc plane": "over 50", "at 9° from c": "over 50"}, "electron_density_of_states_mass_mₑ": 12, "effective_density_of_conduction_states_at_300_K_per_cm3": 1.1e+21, "distance_to_the_next_conduction_band_of_its_spin_eV": 0.08, "hole_mass_mₑ": 6.7, "hole_masses_by_direction_mₑ": {"along b": 3.5, "along a": 6.2, "normal to the ab plane": "over 50"}, "hole_density_of_states_mass_mₑ": 6.0, "effective_density_of_valence_states_at_300_K_per_cm3": 3.7e+20, "distance_to_the_next_valence_band_of_its_spin_eV": 0.01}, "structure": {"cell": {"a": 8.286, "b": 6.393, "c": 16.785, "beta": 109.59}, "sites": [["Na", "4e", 0.3448, 0.003, 0.326], ["Cu", "2a", 0, 0, 0], ["Cu", "2c", 0, 0, 0.5], ["Cu", "4e", 0.1015, 0.2401, 0.6647], ["Cu", "4e", 0.3053, 0.0018, 0.8494], ["Cu", "4e", 0.3264, 0.2479, 0.0554], ["P", "4e", 0.0387, 0.7478, 0.1936], ["P", "4e", 0.3761, 0.7346, 0.5156], ["O", "4e", 0.0228, 0.5569, 0.1362], ["O", "4e", 0.0708, 0.5548, 0.6507], ["O", "4e", 0.092, 0.2476, 0.549], ["O", "4e", 0.1355, 0.2239, 0.7873], ["O", "4e", 0.1751, 0.7177, 0.2812], ["O", "4e", 0.2541, 0.5473, 0.5079], ["O", "4e", 0.2845, 0.5595, 0.0168], ["O", "4e", 0.4316, 0.7225, 0.434], ["O", "4e", 0.4593, 0.2177, 0.9079], ["Cl", "4e", 0.4202, 0.2397, 0.7077]], "relaxed_in": "r²SCAN", "starting_structure": "a calculated one from the Materials Project"}, "ground_state": {"method": "r²SCAN", "program": "dft", "energy_above_hull_meV_per_atom": 0, "magnetic_order": "antiferromagnetic"}, "notes_on_the_results": {"notes": ["Electrons: 67 mₑ along b, 84 at 9° from the normal to the bc plane and 120 at 9° from c, with a harmonic mean of 85. Their density-of-states mass, with all bands and valleys, is 12.1 mₑ. At the edge's own wavevector, the next band of its spin lies 0.12 eV higher. Among the states within 0.1 eV of the edge, that vertical distance falls to about 0.08 eV.", "Holes: 3.52 mₑ along b, 6.24 along a and 490 normal to the ab plane, with a harmonic mean of 6.72. Their density-of-states mass, with all bands and valleys, is 6.04 mₑ. At the edge's own wavevector, the next band of its spin lies 0.02 eV lower. Among the states within 0.1 eV of the edge, that vertical distance falls to about 0.01 eV.", "The gap of these bands, 0.99 eV, is well under HSE06's, 3.44, but HSE06 can overstate the gaps of such compounds, so either may be the nearer.", "The remaining notes are on the crystal's structure and ground state.", "In its magnetic order, a distortion shifts atoms by up to 0.03 Å, which is averaged out in the structure that is given.", "Without a U, the gap in r²SCAN of a compound with moments on an open d shell can be several times too narrow."], "on_the_method": {"known_error": "We have no test on magnets or on bands as narrow as its electrons' and holes', whose masses depend strongly on the functional, and whose real carriers often hop as small polarons."}}, "run_times": {"this_property": ["r²SCAN single point with band energies, 9 runs (68 atoms, 48 k-points, spin-polarised): from 6.3 min (bands at 108 k-points) to 22 min (bands at 104 k-points) on 16 vCPUs, summing to 1.8 h.", "BoltzTraP2, band interpolation and Boltzmann transport (68 atoms, 34 bands, 206 irreducible k-points): 12 s on 4 vCPUs (Intel Xeon).", "Together these used 28 vCPU-hours."]}}